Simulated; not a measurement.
{"formula": "La3RhAl", "space_group": "C2/m", "property": "optical response and colour of a metal", "method": {"name": "r²SCAN", "program": "dft", "known_error": "In our tests on 21 metals, its reflectance near 633 nm missed the measured one by 4 percentage points in the median, but by 19 to 28 in copper, TiN and AuAl₂, and in an earlier test by 38 in VN."}, "notes": ["The spectrum is that of independent particles, without local fields or spin–orbit coupling. The free electrons' damping isn't calculated, but taken as 0.1 eV. The transitions between bands are smeared by 0.1 eV, and their lifetimes, which would smooth peaks and dips, are left out.", "A reflectance is a flat surface's at normal incidence, and the colour is that of its mirror reflection in daylight. They and ε are means over polarisations. The film is free-standing and has that mean ε, and the sunlight is AM1.5G. The sphere is far smaller than the wavelength, and a value for a range is a mean over photon energy.", "r²SCAN misplaces the f levels of La, so the transitions from or to them are unreliable.", "The lowest plasmon is taken as the first energy at which ε₁ rises through zero with an ε₂ under 2, or under 5 if that zero is sharp. The strongest peak of energy loss can lie far higher. Over 8 eV ε₁ often grazes zero, so the plasmon can be many eV wide, and another zero could have counted. Its energy hasn't been tested against measurement."], "structure": {"cell": {"a": 11.761, "b": 5.516, "c": 9.553, "beta": 111.39}, "sites": [["La", "4i", 0.1248, 0, 0.4189], ["La", "4i", 0.3502, 0, 0.8633], ["La", "4i", 0.3726, 0, 0.2337], ["Rh", "4i", 0.3943, 0, 0.5585], ["Al", "4i", 0.0865, 0, 0.941]], "relaxed_in": "r²SCAN", "starting_structure": "a calculated one from the Alexandria database"}, "values": {"unscreened_plasma_energy_of_free_electrons_eV": 2.49, "least_unscreened_plasma_energy_over_polarisations_eV": 2.26, "polarisation_of_plasmon_and_onset": "in the direction in which the crystal conducts best", "lowest_plasmon_eV": 10.94, "interband_onset_eV": null, "reflectance_percent": {"450 nm": 51, "550 nm": 58, "633 nm": 58, "650 nm": 58}, "permittivity_at_633_nm": {"ε1": -3.4, "ε2": 21}, "interband_ε2": {"0.5 eV": 78, "0.75 eV": 51, "1 eV": 34, "1.25 eV": 29, "1.5 eV": 29, "2 eV": 21, "3 eV": 14, "5 eV": 7.3}, "plasmonic_quality_−ε1/ε2_at_633_nm": 0.16, "colour_CIELAB": {"L*": 80, "a*": -2, "b*": 5, "C*": 5}, "sunlight_absorbed_by_an_opaque_piece_percent": 40, "daylight_through_a_10_nm_film_percent": 23, "width_of_hyperbolic_range_eV": 0.0, "absorption_of_a_small_sphere_in_water_um2_per_um3": {"400 to 700 nm": 16, "700 to 1350 nm": 5.0}, "mean_interband_ε2_from_800_to_2500_nm": 41}, "ground_state": {"method": "r²SCAN", "program": "dft", "energy_above_hull_meV_per_atom": 69, "magnetic_order": "none"}, "notes_on_the_results": {"notes": ["The free electrons' plasma energy is 2.49 eV (2.8 at 9° from a, 2.4 nearly perpendicular to the ab plane and 2.3 along b). The plasmon is given for light polarised in the direction in which the crystal conducts best. That polarisation's ε₁ first rises through zero at 1.04 eV, but with an ε₂ of 33 that is too damped to count as a plasmon. The lowest zero that is sharp, or has little loss, is the plasmon at 10.94 eV.", "For light polarised in the direction in which the crystal conducts best, the ε₂ of the transitions between bands is already over 1 at 0.3 eV, the lowest energy that is looked at, so no onset is given. A clear window, in which it stays under 1 just above the plasmon, is looked for only where the plasmon lies under 5 eV.", "At 633 nm, by axis, ε is −10 + 23i at 3° from a, −0.14 + 21i along b and 0.13 + 20i nearly perpendicular to the ab plane. Depending on the polarisation, the reflectance runs from 53 to 65%, a contrast of 12 points.", "The absorption of a small sphere of it in water has no strong, clear peak between 0.5 and 5 eV, but rises to 73 μm² per μm³ by 5 eV. The sphere's plasmon needs ε₁ near −3.5 and a small ε₂.", "From 1.04 eV to 1.66 eV, ε₁ is negative for one polarisation and positive for another, and that is the widest of several such stretches. But to count as hyperbolic it has to be larger in size than ε₂ in both, and no such range is 0.05 eV wide. Within that stretch it comes nearest at 1.18 eV, where ε is −4.1 + 26i at 38° from c and 4.6 + 30i at 16° from a."]}, "run_times": {"this_property": ["r²SCAN single point with independent-particle optics (10 atoms, 240 k-points, 216 bands, k·p interpolation between the k-points): 77 s on 16 vCPUs (AMD EPYC)."]}}